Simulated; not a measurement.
{"formula": "EuNiF5", "space_group": "C2/c", "property": "band gap", "method": {"name": "HSE06, without phonons or spin–orbit coupling", "program": "dft", "known_error": "In our tests on 44 magnetic insulators of 3d metals, HSE06 missed the measured gap, mostly an edge of absorption, by 0.7 eV on average, and was usually too wide."}, "notes": ["Whether the gap is direct is judged in the zone of the magnetic cell, which is twice as large as the crystal's primitive cell and folds its bands.", "Excitations within a partly filled d shell can absorb light far below this gap.", "HSE06 with spin–orbit coupling isn't set up here for magnets.", "Spin–orbit coupling, which is left out, splits a partly filled f shell, and may change this gap markedly.", "The remaining notes are on the crystal's structure and ground state.", "r²SCAN puts Eu's filled 4f levels too high, which narrows the gap of a compound of divalent Eu or closes it, and its volume can be 5% too small. It also binds trivalent Eu too weakly, by about 0.6 eV for each Eu atom beyond its usual error, in our test against measurement.", "r²SCAN+U can choose the wrong magnetic order, or give one to a crystal that really has none."], "caution": "The crystal's structure or ground state is in some doubt; see the notes after the results.", "values": {"band_gap_eV": 3.33, "gap_type": "direct", "least_direct_gap_eV": 3.33, "band_gap_with_spin_orbit_eV": null, "sizes_of_the_largest_moments_within_atomic_spheres_μB": {"Eu": 5.83, "Ni": 1.75}}, "structure": {"cell": {"a": 9.057, "b": 6.558, "c": 7.679, "beta": 114.91}, "sites": [["Eu", "4e", 0, 0.445, 0.25], ["Ni", "4a", 0, 0, 0], ["F", "4e", 0, 0.0884, 0.25], ["F", "8f", 0.0158, 0.3049, 0.9703], ["F", "8f", 0.2366, 0.0325, 0.6228]], "relaxed_in": "r²SCAN+U (U = 2.4 eV on Ni)", "starting_structure": "a guess, made by putting other elements into another crystal's structure, and relaxing or resizing it with learned potentials"}, "ground_state": {"method": "r²SCAN+U", "program": "dft", "energy_above_hull_meV_per_atom": 68, "band_gap_eV": 0.7, "magnetic_order": "antiferromagnetic"}, "notes_on_the_results": {"notes": ["The remaining notes are on the crystal's structure and ground state.", "Its Eu has a moment of about 6 μB, which marks it as trivalent, or nearly so. The real trivalent ion has no moment in its ground state, since its orbital moment, which is left out here, cancels its spin. r²SCAN+U also puts its one empty majority-spin 4f level at or just above the Fermi level, which closes any real gap or makes it far too narrow.", "In its magnetic order, a distortion strains the crystal by up to 0.6% and shifts atoms by up to 0.08 Å, which is averaged out in the structure that is given."]}, "run_times": {"this_property": ["HSE06 single point with band energies (28 atoms, 24 k-points, bands at 5 k-points, spin-polarised): 2.5 min on 16 vCPUs (Intel Xeon)."]}}